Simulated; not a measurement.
{"title": "CHF₃ breaking the last Si–N back bond of (*N)SiF₃, on β-Si₃N₄(0001) with 6.0 F and 6.0 NH per nm² (after 2 HF)", "sort": "cleavage of the last back bond", "process": "chemical etching, by neutral molecules or atoms in a vacuum, with no ions, light or solvent", "equation": "(*N)SiF₃ + CHF₃(g) → *N(CHF₂) + SiF₄(g)", "notation": "A star marks an atom that is bound to the rest of the solid, a dot a dangling bond, and (g) one molecule or atom in the gas.", "surface": "β-Si₃N₄(0001) with 6.0 F and 6.0 NH per nm². The surface had already been through (*N)₂(*NH)SiF + HF(g) → (*N)₂SiF₂···*NH₂. Then came (*N)₂SiF₂ + HF(g) → (*N)SiF₃ + *NH. Each earlier step gave the lowest such product that a search found, whatever its barrier.", "molecules": ["CHF₃, trifluoromethane"], "series": [{"series": "A molecule breaks one of a surface atom's bonds (the proton's relay: none; the surface: β-Si₃N₄(0001) with 6.0 F and 6.0 NH per nm²; the site: 1; the bond: to *N (a back bond); the atom's end groups: F₃; the atom's bonds to the solid: 1; the earlier steps: 2 × HF)", "what_changes": "the etchant", "here": "CHF₃"}, {"series": "A molecule breaks one of a surface atom's bonds (the etchant: CHF₃; the proton's relay: none; the atom's end groups: F₃; the atom's bonds to the solid: 1; the earlier steps: 2 × HF; the kind of bond: one to the solid)", "what_changes": "the surface and its site", "here": "β-Si₃N₄(0001) with 6.0 F and 6.0 NH per nm²; site 1; (*N)SiF₃; bond to *N (a back bond)"}, {"series": "A molecule breaks one of a surface atom's bonds (the etchant: CHF₃; the proton's relay: none; the surface: β-Si₃N₄(0001) with 6.0 F and 6.0 NH per nm²; the site: 1; the atom's end groups at first: F; the kind of bond: one to the solid; the earlier steps' gas: HF)", "what_changes": "the number of earlier steps on that atom", "here": "2, (*N)SiF₃, bond to *N (a back bond)"}], "method": {"slab": "The slab was cut from the bulk crystal, with five atomic planes. Its lowest layers are held at the bulk's places, and their cut bonds are capped with H. Its top was annealed with the learned potential PET-MAD-S 1.6, and r²SCAN+rVV10 then chose among several forms. For this record DFT relaxed all but the 60 held atoms of the slab's 145 (Si₄₅N₆₀H₂₉F₁₁), in a periodic cell of 13.16 by 13.16 Å at 120° (1.50 nm²) that is 25 Å high.", "dft": "Plane-wave PAW DFT, with a cutoff of 570 eV (around which the plane waves fade out), the Γ point alone, Gaussian smearing of 0.01 eV and a dipole correction. Each gas is one molecule in a box, at the same cutoff. Structures were converged on r²SCAN+rVV10's own forces, to 0.03 eV/Å unless a doubt says otherwise, by our optimiser, in which a learned potential only chooses the next point. Each energy is then a single point with a search for lower electronic states, magnetic ones included. The values in HSE06-D3(BJ), rev-vdW-DF2, RPBE and ωB97M-V are such single points on r²SCAN+rVV10's structures, and not those methods' own minima or saddles. RPBE has no dispersion term, so can put a state that dispersion binds, as it does a large adsorbed molecule, far too high.", "search": "Paths were searched with the potential PET-MAD (PET-MAD-S 1.6, learned from r²SCAN without spin), with D3(BJ) added. From 1 choice of reacting atoms it relaxed 95 poses with the bonds half made, tried to climb from 1 of them to saddles, and drove the bonds from 10 other starts, and found 9 paths, repeats included. 4 of the lowest paths were then tried in DFT. The record gives one that runs downhill from the gas if there is one, and otherwise the lowest, preferring those without side reactions. Each saddle has a negative curvature in DFT, and was followed down on both sides. A lower path, or another reaction altogether, may exist. Any barrier between the gas and the path's start wasn't searched for in DFT. Beside those counts, a second search from 21 new starts, with another learned potential, offered DFT two further paths. The lowest product was also sought by a second search, from new starts.", "clusters": "A value “on a cluster” is the slab's in ωB97M-V, plus the named method's less ωB97M-V's on CH7F6NSi3, which is cut from each structure around the reacting atoms, with H on its 6 cut bonds. A gas is its own cluster. Those runs are the DFT code's, all-electron and scalar-relativistic, with the functionals in x2c-TZVPPall with added diffuse functions, and with no counterpoise correction. CCSD(T) is on restricted Hartree–Fock orbitals, with a frozen core and frozen natural orbitals, in x2c-TZVPPall, and MP2 adds the step to x2c-QZVPPall with diffuse functions, without extrapolating. Whatever the cluster leaves out, such as most of a molecule's binding by dispersion, stays the hybrid's. As a test of the cut, the change from r²SCAN+rVV10 to ωB97M-V in the barrier differs by 0.04 eV between cluster and slab, or 1% of that value. The lowest product has a cluster of its own, around its reacting atoms and any other changed bonds, which is cut from the surface before the step too. No test of that cut is given.", "zero_point_terms": "They are harmonic, from the vibrations of 12 atoms at and around the reacting bonds, with all the others held.", "warnings": "The optimiser's points go through the program's interface for dynamics, which can warn of a trajectory's energy whenever the search jumps to an unrelated structure. A real change of electronic state at a given structure shows against its single point, and is then listed as a doubt."}, "known_errors": ["Where 17 saddles from the same search were set against experiments, mostly for small molecules on silicon and metals, r²SCAN+rVV10's energy from the gas was off by 0.38 eV on average (70% of their mean size), and too low in 16. Against seven measured activation energies of eliminations from silanes, halodisilanes and germanes in the gas, r²SCAN+rVV10 with zero-point terms was off by 0.18 eV on average (8%), and missed our mark on the changes between like reactions (0.28 eV off, or about 100% of their mean size). On those molecules ωB97M-V (7%) and CCSD(T) (5%) met our marks. The highest step of one atom's removal didn't predict the measured activation energies of eight whole etches of Si and SiO₂, and missed our mark. Three of those, all by halogens or their atoms, had a stage for which no path to a stable product was found, and the other five were off by 0.8 eV on average (about 80%).", "In a random 44 steps with a whole barrier, a harder search from another seed moved that by a mean 0.04 eV (3%), and lowered no highest saddle by over 0.05 eV, but in two it found only a barrier 0.3 or 0.5 eV (5 or 48%) higher. Of eight with a partial or stray path, it lowered one by 1.05 eV (75% of those barriers' mean). Of 11 with no barrier, it gave a saddle in one. ", "Energies are electronic ones, extrapolated to no smearing, with no zero-point, thermal or entropy terms and no spin–orbit coupling. They hold for this slab and coverage, and the slab's size wasn't varied for this case.", "A surface that earlier steps prepared may not be in its lowest form. "], "doubts": ["Some of these results are doubtful; see the notes after them."], "reacting_bonds": {"mechanism_searched": "The reacting Si atom gains F, and the N atom from which it parts gains CHF₂.", "site_and_mechanism": "directly", "bonds_to_form": ["Si85–F148", "N94–C146"], "bonds_to_break": ["F148–C146", "Si85–N94"]}, "outcome": "One saddle was found on the path.", "values": [{"quantity": "barrier", "definition": "The energy of the saddle less that of the path's start.", "eV": {"r²SCAN+rVV10": 3.23, "CCSD(T) on a cluster": 3.63, "HSE06-D3(BJ)": 3.6, "rev-vdW-DF2": 3.12, "RPBE": 3.53, "ωB97M-V": 3.55}, "agreement": "The slab's 4 methods with dispersion span 0.48 eV, or 15% of r²SCAN+rVV10's value.", "zero_point_term_to_add_eV": {"r²SCAN+rVV10": -0.05}}, {"quantity": "saddle's energy from the gas", "definition": "The energy of the saddle less that of the reactants apart. It's negative where the saddle lies below the gas's level.", "eV": {"r²SCAN+rVV10": 2.84, "CCSD(T) on a cluster": 3.27, "HSE06-D3(BJ)": 3.32, "rev-vdW-DF2": 2.83, "RPBE": 3.64, "ωB97M-V": 3.18}, "agreement": "The slab's 4 methods with dispersion agree on the sign, and span 0.49 eV, or 17% of r²SCAN+rVV10's value. RPBE, without dispersion, has the same sign as r²SCAN+rVV10.", "zero_point_term_to_add_eV": {"r²SCAN+rVV10": -0.03}}, {"quantity": "reverse barrier", "definition": "The energy of the saddle less that of the path's end.", "eV": {"r²SCAN+rVV10": 3.6, "CCSD(T) on a cluster": 4.05, "HSE06-D3(BJ)": 3.86, "rev-vdW-DF2": 3.52, "RPBE": 3.96, "ωB97M-V": 3.88}, "agreement": "The slab's 4 methods with dispersion span 0.36 eV, or 10% of r²SCAN+rVV10's value.", "zero_point_term_to_add_eV": {"r²SCAN+rVV10": -0.05}}, {"quantity": "largest rise", "definition": "Each method's own largest rise from one state to a later one, between the reactants and the products, among the states that it calculated. In r²SCAN+rVV10 it's from the path's start to the saddle.", "eV": {"r²SCAN+rVV10": 3.23, "CCSD(T) on a cluster": 3.63, "HSE06-D3(BJ)": 3.6, "rev-vdW-DF2": 3.12, "RPBE": 3.64, "ωB97M-V": 3.55}, "agreement": "The slab's 4 methods with dispersion span 0.48 eV, or 15% of r²SCAN+rVV10's value.", "zero_point_term_to_add_eV": {"r²SCAN+rVV10": -0.05}}, {"quantity": "adsorption energy", "definition": "The energy of the path's start less that of the reactants apart. It's negative where the gas binds, before it reacts. Only places near the reacting sites were searched.", "eV": {"r²SCAN+rVV10": -0.39, "CCSD(T) on a cluster": -0.36, "HSE06-D3(BJ)": -0.29, "rev-vdW-DF2": -0.29, "RPBE": 0.11, "ωB97M-V": -0.37}, "agreement": "The slab's 4 methods with dispersion agree on the sign, and span 0.10 eV, or 26% of r²SCAN+rVV10's value. RPBE, without dispersion, has the opposite sign to r²SCAN+rVV10.", "zero_point_term_to_add_eV": {"r²SCAN+rVV10": 0.02}}, {"quantity": "reaction energy", "definition": "The energy of the products apart less that of the reactants apart. It's negative where the step releases energy. The surface after was relaxed from this path's end, and may not be in its lowest form.", "eV": {"r²SCAN+rVV10": -0.4, "CCSD(T) on a cluster": -0.45, "HSE06-D3(BJ)": -0.24, "rev-vdW-DF2": -0.46, "RPBE": -0.53, "ωB97M-V": -0.37}, "agreement": "The slab's 4 methods with dispersion agree on the sign, and span 0.22 eV, or 55% of r²SCAN+rVV10's value. RPBE, without dispersion, has the same sign as r²SCAN+rVV10.", "zero_point_term_to_add_eV": {"r²SCAN+rVV10": 0.0}}, {"quantity": "reaction energy to the lowest product found", "definition": "The same equation's energy, to the lowest product of a separate search over sites and conformers, which a learned potential proposed and DFT relaxed. No path to that product was calculated. This case's series take this value. Its route or site: directly. In it N94 is bonded to C146, Si91 and Si88; C146 is bonded to H147, F150, F149 and N94.", "eV": {"r²SCAN+rVV10": -0.62, "CCSD(T) on a cluster": -0.69, "HSE06-D3(BJ)": -0.48, "rev-vdW-DF2": -0.68, "RPBE": -0.73, "ωB97M-V": -0.61}, "agreement": "The slab's 4 methods with dispersion agree on the sign, and span 0.20 eV, or 32% of r²SCAN+rVV10's value. RPBE, without dispersion, has the same sign as r²SCAN+rVV10."}, {"quantity": "reaction energy before anything leaves", "definition": "The energy of the path's end less that of the reactants apart.", "eV": {"r²SCAN+rVV10": -0.76, "CCSD(T) on a cluster": -0.78, "HSE06-D3(BJ)": -0.54, "rev-vdW-DF2": -0.7, "RPBE": -0.33, "ωB97M-V": -0.7}, "agreement": "The slab's 4 methods with dispersion agree on the sign, and span 0.22 eV, or 29% of r²SCAN+rVV10's value. RPBE, without dispersion, has the same sign as r²SCAN+rVV10.", "zero_point_term_to_add_eV": {"r²SCAN+rVV10": 0.02}}, {"quantity": "desorption energy of what leaves", "definition": "The energy of the products apart less that of the path's end. It includes the surface's relaxation afterwards, and no barrier to it was searched for. In r²SCAN+rVV10 its surface after the step lies 0.22 eV above the lowest product found, so a better way to the gas may need up to that much less.", "eV": {"r²SCAN+rVV10": 0.36, "CCSD(T) on a cluster": 0.33, "HSE06-D3(BJ)": 0.3, "rev-vdW-DF2": 0.23, "RPBE": -0.2, "ωB97M-V": 0.33}, "agreement": "The slab's 4 methods with dispersion agree on the sign, and span 0.13 eV, or 36% of r²SCAN+rVV10's value. RPBE, without dispersion, has the opposite sign to r²SCAN+rVV10.", "zero_point_term_to_add_eV": {"r²SCAN+rVV10": -0.02}}], "rate_constants": {"about": "log₁₀ of rates in s⁻¹ over one saddle at one site, by harmonic transition-state theory. Each takes its method's energies, and r²SCAN+rVV10's quantum vibrations of the atoms that the zero-point terms cover, with those under 50 cm⁻¹ raised to that. The spread is that of the methods with dispersion. It isn't the whole error, since tunnelling, other paths, anharmonic motion and the other atoms' entropy are left out. None is given where a barrier is too low for the theory, or from a molecule that the method binds by under 3kT. They haven't been checked against measurements, and aren't rates of growth or etching.", "tables": [{"of": "From the gas over the saddle. It's for a free site and an ideal gas at 1 Torr, and holds while adsorbed molecules mostly desorb again. None is given where they would mostly fill the site.", "rates": [{"celsius": 25, "log10_per_second": {"r²SCAN+rVV10": -47.6, "CCSD(T) on a cluster": -54.9, "HSE06-D3(BJ)": -55.7, "rev-vdW-DF2": -47.4, "RPBE": -61.1, "ωB97M-V": -53.3}, "spread_in_decades": 8.3}, {"celsius": 250, "log10_per_second": {"r²SCAN+rVV10": -26.9, "CCSD(T) on a cluster": -31.0, "HSE06-D3(BJ)": -31.5, "rev-vdW-DF2": -26.8, "RPBE": -34.5, "ωB97M-V": -30.1}, "spread_in_decades": 4.7}, {"celsius": 600, "log10_per_second": {"r²SCAN+rVV10": -15.6, "CCSD(T) on a cluster": -18.1, "HSE06-D3(BJ)": -18.4, "rev-vdW-DF2": -15.5, "RPBE": -20.2, "ωB97M-V": -17.6}, "spread_in_decades": 2.9}]}, {"of": "From the path's start over the saddle. The molecule can desorb instead, so this doesn't rank gases by how readily they react.", "rates": [{"celsius": 25, "log10_per_second": {"r²SCAN+rVV10": -42.9, "CCSD(T) on a cluster": -49.7, "HSE06-D3(BJ)": -49.2, "rev-vdW-DF2": -41.0, "RPBE": null, "ωB97M-V": -48.2}, "spread_in_decades": 8.7}, {"celsius": 250, "log10_per_second": {"r²SCAN+rVV10": -19.8, "CCSD(T) on a cluster": -23.7, "HSE06-D3(BJ)": -23.4, "rev-vdW-DF2": -18.7, "RPBE": null, "ωB97M-V": -22.9}, "spread_in_decades": 5.0}, {"celsius": 600, "log10_per_second": {"r²SCAN+rVV10": -7.5, "CCSD(T) on a cluster": -9.8, "HSE06-D3(BJ)": -9.6, "rev-vdW-DF2": -6.8, "RPBE": null, "ωB97M-V": -9.3}, "spread_in_decades": 3.0}]}, {"of": "Backwards from the path's end over the saddle. The molecule can desorb instead, so this doesn't rank gases by how readily they react.", "rates": [{"celsius": 25, "log10_per_second": {"r²SCAN+rVV10": -48.7, "CCSD(T) on a cluster": -56.3, "HSE06-D3(BJ)": -53.1, "rev-vdW-DF2": -47.4, "RPBE": null, "ωB97M-V": -53.5}, "spread_in_decades": 8.9}, {"celsius": 250, "log10_per_second": {"r²SCAN+rVV10": -22.9, "CCSD(T) on a cluster": -27.2, "HSE06-D3(BJ)": -25.4, "rev-vdW-DF2": -22.2, "RPBE": null, "ωB97M-V": -25.6}, "spread_in_decades": 5.0}, {"celsius": 600, "log10_per_second": {"r²SCAN+rVV10": -9.1, "CCSD(T) on a cluster": -11.7, "HSE06-D3(BJ)": -10.6, "rev-vdW-DF2": null, "RPBE": null, "ωB97M-V": -10.8}}]}]}, "states": {"about": "All of these are r²SCAN+rVV10's, unless a key names another method. An atom's number is its place in the cell, and a bonded neighbour is any atom within about 1.3 times the sum of the covalent radii, which at a saddle can be a mere contact. Energies count from the surface before the step, with any arriving gas far away. An imaginary wavenumber is from DFT's curvature along a direction that the optimiser's model gave, so its size is a lower limit. Stiff vibrations are the harmonic ones above 1300 cm⁻¹, of the atoms around the reacting bonds alone. A slab's gap and edges are those of the whole thin slab at its k-points, surface states and underside included, so they aren't the material's own. Where a molecule has no bound empty level, its LUMO is a state of its box. The dipole is the whole cell's, and is positive where its positive end is on top.", "in_order": [{"state": "the surface before the step", "is": "a minimum", "lengths_Å": {"Si85–N94": 1.7}, "bonded_neighbours_Å": {"Si85": "F133 1.57, F144 1.58, F142 1.58, N94 1.70", "N94": "Si85 1.70, Si91 1.74, Si88 1.75"}, "bader_charges_e": {"Si85": 3.34, "N94": -2.4}, "gap_eV": {"r²SCAN+rVV10": 4.66, "HSE06-D3(BJ)": 5.06}, "band_edges_from_the_vacuum_eV": {"r²SCAN+rVV10": {"highest_filled": -6.37, "lowest_empty": -1.71}, "HSE06-D3(BJ)": {"highest_filled": -7.04, "lowest_empty": -1.98}}, "dipole_e_Å": -1.02}, {"state": "the arriving gas", "is": "a molecule of CHF₃", "lengths_Å": {"F148–C146": 1.34}, "stiff_vibrations_per_cm": [1378, 1383, 3103], "bonded_neighbours_Å": {"C146": "H147 1.09, F149 1.34, F148 1.34, F150 1.34", "F148": "C146 1.34"}, "bader_charges_e": {"C146": 1.93, "F148": -0.67}, "homo_lumo_gap_eV": {"r²SCAN+rVV10": 9.86, "HSE06-D3(BJ)": 10.66}}, {"state": "the path's start", "is": "a minimum", "energy_eV": -0.39, "lengths_Å": {"Si85–F148": 3.64, "N94–C146": 4.28, "F148–C146": 1.34, "Si85–N94": 1.7}, "stiff_vibrations_per_cm": [1374, 1383, 3138], "bonded_neighbours_Å": {"Si85": "F133 1.57, F144 1.58, F142 1.59, N94 1.70", "N94": "Si85 1.70, Si91 1.74, Si88 1.75", "C146": "H147 1.09, F150 1.33, F148 1.34, F149 1.35", "F148": "C146 1.34"}, "bader_charges_e": {"Si85": 3.34, "N94": -2.4, "C146": 1.9, "F148": -0.68, "sum over the atoms from the gas": 0.0}, "gap_eV": {"r²SCAN+rVV10": 4.67, "HSE06-D3(BJ)": 5.06}, "dipole_e_Å": -0.92}, {"state": "the saddle", "is": "a saddle", "energy_eV": 2.84, "lengths_Å": {"Si85–F148": 1.64, "N94–C146": 2.5, "F148–C146": 2.42, "Si85–N94": 1.89}, "angles_deg": {"C146–F148–Si85": 102, "N94–Si85–F148": 90, "F148–C146–N94": 61, "Si85–N94–C146": 92}, "imaginary_wavenumber_per_cm": 149, "stiff_vibrations_per_cm": [1466, 3206], "bonded_neighbours_Å": {"Si85": "F144 1.61, F133 1.62, F148 1.64, F142 1.68, N94 1.89", "N94": "Si91 1.77, Si88 1.79, Si85 1.89", "C146": "H147 1.08, F150 1.26, F149 1.27", "F148": "Si85 1.64"}, "bader_charges_e": {"Si85": 3.36, "N94": -2.15, "C146": 1.63, "F148": -0.86}, "gap_eV": {"r²SCAN+rVV10": 1.29, "HSE06-D3(BJ)": 2.23}, "dipole_e_Å": -1.05}, {"state": "the path's end", "is": "a minimum", "energy_eV": -0.76, "lengths_Å": {"Si85–F148": 1.56, "N94–C146": 1.42, "F148–C146": 4.92, "Si85–N94": 5.99}, "stiff_vibrations_per_cm": [1374, 1447, 3030], "bonded_neighbours_Å": {"Si85": "F148 1.56, F142 1.56, F144 1.56, F133 1.56", "N94": "C146 1.42, Si91 1.75, Si88 1.76", "C146": "H147 1.10, F149 1.35, F150 1.41, N94 1.42", "F148": "Si85 1.56"}, "bader_charges_e": {"Si85": 3.4, "N94": -1.9, "C146": 1.55, "F148": -0.85}, "gap_eV": {"r²SCAN+rVV10": 4.67, "HSE06-D3(BJ)": 5.06}, "dipole_e_Å": -0.86}, {"state": "the surface after the step", "is": "a minimum", "lengths_Å": {"N94–C146": 1.42}, "stiff_vibrations_per_cm": [1371, 1443, 3028], "bonded_neighbours_Å": {"N94": "C146 1.42, Si91 1.75, Si88 1.76", "C146": "H147 1.10, F149 1.35, F150 1.41, N94 1.42"}, "bader_charges_e": {"N94": -1.9, "C146": 1.54}, "gap_eV": {"r²SCAN+rVV10": 4.67, "HSE06-D3(BJ)": 5.06}, "band_edges_from_the_vacuum_eV": {"r²SCAN+rVV10": {"highest_filled": -6.13, "lowest_empty": -1.46}, "HSE06-D3(BJ)": {"highest_filled": -6.78, "lowest_empty": -1.72}}, "dipole_e_Å": -0.81}, {"state": "the leaving gas", "is": "a molecule of SiF₄", "lengths_Å": {"Si85–F148": 1.56}, "bonded_neighbours_Å": {"Si85": "F144 1.56, F148 1.56, F142 1.56, F133 1.56", "F148": "Si85 1.56"}, "bader_charges_e": {"Si85": 3.4, "F148": -0.85}, "homo_lumo_gap_eV": {"r²SCAN+rVV10": 10.51, "HSE06-D3(BJ)": 11.53}}]}, "structures": {"about": "Positions in Å of the reacting groups and the atoms that hold them, with the vacuum along +z. The minima and saddles are r²SCAN+rVV10's. The slab is periodic in its plane, so two bonded atoms may be printed a cell apart.", "the path's start": "Si85 2.02 2.94 14.84; Si88 3.96 4.06 13.03; Si91 1.16 5.19 13.03; N94 2.28 3.94 13.50; F133 0.69 3.13 15.65; F142 2.11 1.39 14.50; F144 3.20 3.13 15.88; C146 3.94 6.70 16.32; H147 4.57 5.83 16.50; F148 2.70 6.32 15.99; F149 4.44 7.43 15.29; F150 3.87 7.49 17.39", "the saddle": "Si85 1.96 2.85 15.17; Si88 4.00 4.02 13.09; Si91 1.14 5.16 13.06; N94 2.36 4.12 13.82; F133 0.63 2.03 15.56; F142 2.35 1.58 14.15; F144 3.33 2.64 15.98; C146 2.92 5.87 15.51; H147 3.39 6.23 14.60; F148 1.44 4.06 16.15; F149 1.85 6.46 15.88; F150 3.58 5.34 16.43", "the path's end": "Si85 -0.90 -0.16 16.53; Si88 3.98 4.06 13.03; Si91 1.15 5.15 13.04; N94 2.30 3.93 13.54; F133 -1.95 -1.18 15.98; F142 0.15 0.20 15.43; F144 -0.16 -0.82 17.73; C146 2.22 3.11 14.69; H147 3.06 3.24 15.37; F148 -1.63 1.13 17.03; F149 1.09 3.27 15.40; F150 2.24 1.74 14.37"}, "notes_on_the_results": {"doubts": ["The crystal's own narrow channels run straight through the slab, to its held back. Its lowest empty level lies at its back.", "Another proposed path, which might be lower, came to nothing in DFT. It reacted in another way first."]}, "run_times": ["search for the lowest product with the learned potential PET-MAD and D3(BJ), 4 runs (143 to 150 atoms): 438 to 783 s each on 16 vCPUs (AMD EPYC, Intel Xeon).", "r²SCAN+rVV10 relaxation, with the learned potential PET-MAD choosing the steps, 17 runs (141 to 150 atoms): 34 to 348 s each on 16 vCPUs (AMD EPYC, Intel Xeon).", "r²SCAN+rVV10 single point, with a search for lower electronic states, 20 runs (141 to 150 atoms): 45 to 219 s each on 16 vCPUs (AMD EPYC, Intel Xeon).", "r²SCAN+rVV10 relaxation of a molecule in the DFT code, with the learned potential PET-MAD choosing the steps, 4 runs (2 to 5 atoms): 11 to 59 s each on 8 vCPUs (AMD EPYC, Intel Xeon).", "r²SCAN+rVV10 single point of a molecule in the DFT code, with a search for lower electronic states, 4 runs (2 to 5 atoms): 17 to 66 s each on 8 vCPUs (AMD EPYC, Intel Xeon).", "relaxations with the learned potential PET-MAD and D3(BJ) (145 atoms): 534 s on 8 vCPUs (Intel Xeon).", "search for the step's paths with the learned potential PET-MAD and D3(BJ) (150 atoms): 4,242 s on 16 vCPUs (Intel Xeon).", "starts for a second search with the learned potential PET-MAD and D3(BJ) (150 atoms): 503 s on 8 vCPUs (AMD EPYC).", "searches for saddles and their ends with a learned potential, and not DFT (150 atoms): 157 s on one shared H100.", "single points on a second search's paths with the learned potential PET-MAD and D3(BJ) (150 atoms): 126 s on 4 vCPUs (Intel Xeon).", "r²SCAN+rVV10 search for saddles and their ends in the DFT code, with the learned potential PET-MAD choosing the steps (150 atoms): 3,505 s on 16 vCPUs (AMD EPYC).", "first guesses at the step's saddles with the learned potential PET-MAD and D3(BJ) (150 atoms): 369 s on 16 vCPUs (AMD EPYC).", "relaxations with a learned potential, and not DFT (145 atoms): 47 s on one shared H100.", "checks of the proposed structures with the learned potential PET-MAD and D3(BJ) (150 atoms): 42 s on 8 vCPUs (Intel Xeon).", "rev-vdW-DF2 single point, with a search for lower electronic states, 2 runs (145 atoms): 61 to 153 s each on 16 vCPUs (Intel Xeon).", "RPBE single point, with a search for lower electronic states, 2 runs (145 atoms): 37 to 63 s each on 16 vCPUs (AMD EPYC, Intel Xeon).", "HSE06-D3(BJ) single point, with a search for lower electronic states, 2 runs (145 atoms): 219 to 223 s each on 16 vCPUs (AMD EPYC, Intel Xeon).", "ωB97M-V single point, with a search for lower electronic states, 2 runs (145 atoms): 648 to 2,876 s each on 16 vCPUs (AMD EPYC, Intel Xeon).", "rev-vdW-DF2 single point of a molecule in the DFT code, with a search for lower electronic states, 2 runs (5 atoms): 11 to 17 s each on 8 vCPUs (AMD EPYC).", "RPBE single point of a molecule in the DFT code, with a search for lower electronic states, 2 runs (5 atoms): 7 to 10 s each on 8 vCPUs (AMD EPYC).", "HSE06-D3(BJ) single point of a molecule in the DFT code, with a search for lower electronic states, 2 runs (5 atoms): 16 to 18 s each on 8 vCPUs (AMD EPYC).", "ωB97M-V single point of a molecule in the DFT code, with a search for lower electronic states, 2 runs (5 atoms): 40 to 46 s each on 8 vCPUs (AMD EPYC).", "rev-vdW-DF2 single points on 4 structures in the DFT code, with a search for lower electronic states (150 atoms): 197 s on 16 vCPUs (AMD EPYC).", "RPBE single points on 4 structures in the DFT code, with a search for lower electronic states (150 atoms): 136 s on 16 vCPUs (AMD EPYC).", "HSE06-D3(BJ) single points on 4 structures in the DFT code, with a search for lower electronic states (150 atoms): 1,922 s on 16 vCPUs (Intel Xeon).", "ωB97M-V single points on 4 structures in the DFT code, with a search for lower electronic states (150 atoms): 2,809 s on 16 vCPUs (AMD EPYC).", "r²SCAN+rVV10 force constants by finite differences in the DFT code, 5 runs (145 to 150 atoms): 495 to 1,386 s each on 16 vCPUs (AMD EPYC, Intel Xeon).", "r²SCAN+rVV10 force constants by finite differences in the DFT code, 2 runs (5 atoms): 59 to 86 s each on 8 vCPUs (AMD EPYC).", "single points of a molecule or a capped cluster in HSE06-D3(BJ), ωB97M-V, r²SCAN+rVV10, in a triple-zeta basis, in the DFT code, 8 runs (5 to 18 atoms): 4 to 27 s each on 8 vCPUs (AMD EPYC, Intel Xeon).", "CCSD(T) of a molecule or a capped cluster in a triple-zeta basis, with MP2 in a quadruple-zeta one, in the DFT code, 3 runs (13 atoms): 34 to 251 s each on 16 vCPUs (AMD EPYC, Intel Xeon).", "CCSD(T) of a molecule or a capped cluster in a triple-zeta basis, with MP2 in a quadruple-zeta one, in the DFT code, 2 runs (5 atoms): 11 to 29 s each on 8 vCPUs (AMD EPYC, Intel Xeon).", "CCSD(T) of a molecule or a capped cluster in a triple-zeta basis, with MP2 in a quadruple-zeta one, in the DFT code, 3 runs (18 atoms): 33 to 52 s each on 32 vCPUs (AMD EPYC)."]}